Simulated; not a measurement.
{"formula": "YCoZn", "space_group": "Amm2", "property": "Bader charges", "method": {"name": "r²SCAN, with Bader's analysis of the density", "program": "our DFT code", "known_error": "In our tests on over 100 crystals, our DFT code's and VASP's mean charges of an element differed by 0.01 e in the median, and by about 0.3 e at most, in perchlorates, where our DFT code's match a calculation with all the electrons."}, "notes": ["Sites are numbered by element in the order of the structure's list, and are given only where an element's atoms differ by 0.05 e or more.", "A Bader charge is not an oxidation state: in a salt it's usually smaller, and in an alloy it also counts how the atoms share the space.", "Our own script averages the atoms' charges, and gives any maximum of the density on a bond between two like atoms of a non-metal or metalloid to those atoms.", "Electrons between the atoms, as in an electride, count as an atom's unless the density has a maximum there.", "The remaining notes are on the crystal's structure and ground state.", "r²SCAN puts the magnetic metals Cr, Fe and Co too low in energy beside many of their compounds, so one that has been made can seem unstable, most of all where that element is among its competing phases.", "r²SCAN can give a metal moments that are too large, or that the real one lacks, and can choose the wrong order."], "caution": "The crystal's structure or ground state is in some doubt; see the notes after the results.", "values": {"mean_charges_e": {"Y": 1.53, "Co": -1.03, "Zn": -0.5}, "charges_of_unlike_sites_e": {"Co1": -0.66, "Co2": -1.22, "Zn1": -0.45, "Zn2": -0.53}, "mean_basin_volumes_Å3": {"Y": 15.7, "Co": 20.0, "Zn": 18.6}}, "structure": {"cell": {"a": 3.749, "b": 12.241, "c": 7.086}, "sites": [["Y", "2a", 0, 0, 0], ["Y", "4d", 0, 0.2132, 0.4037], ["Co", "2a", 0, 0, 0.6001], ["Co", "4e", 0.5, 0.1587, 0.1165], ["Zn", "2b", 0.5, 0, 0.3596], ["Zn", "4e", 0.5, 0.1226, 0.7162]], "relaxed_in": "r²SCAN", "starting_structure": "a calculated one from the Open Quantum Materials Database"}, "ground_state": {"method": "r²SCAN", "program": "our DFT code", "energy_above_hull_meV_per_atom": 146, "magnetic_order": "ferrimagnetic", "kind_of_order_is_decided_in_this_method": false}, "notes_on_the_results": {"notes": ["The remaining notes are on the crystal's structure and ground state.", "The crystal's relaxation began in space group P-62m with 9 atoms in the primitive cell, and didn't keep that symmetry.", "Another structure of this formula, one built by analogy with a form of YRhZn, in space group Pnma, lies 17 meV per atom below the crystal."]}, "run_times": {"this_property": ["Our DFT code, r²SCAN single point with Bader charges (18 atoms, 312 k-points, spin-polarised): 5.5 min on 16 vCPUs (Intel Xeon)."]}}